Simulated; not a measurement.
{"material": "amorphous As₂₉Ge₂₃S₂₄Se₂₄", "nominal_atomic_percent": {"As": 29.0, "Ge": 23.0, "S": 24.0, "Se": 24.0}, "how_its_cells_were_made": "A learned potential (a NEP) cooled 6 melts of about 100 atoms (starting temperature 1200 K) at 0.7 K/ps, under 0.3 GPa, and another, PET-MAD, annealed them. VASP, in r²SCAN+rVV10 without spin, then relaxed each glass's atoms and volume at 0 K. The melts were cooled under a load, which was chosen to bring six trial glasses near their measured densities. So fast a quench leaves more disorder than a real glass has, and the composition may really crystallise or unmix.", "cells": 6, "density": {"method": "The volume that VASP's r²SCAN+rVV10 gave after the learned potential's quench.", "known_error": "It was about 4% under the measured density in 32 chalcogenide glasses and films.", "g_per_cm3": 3.99}, "thermal_conductivity": {"method": "Calculated by the harmonic theory of Allen and Feldman, in r²SCAN+rVV10 without spin, by our plane-wave PAW DFT code. That relaxed each cell's atoms again at its volume, to 0.003 eV/Å, and found its force constants by perturbation theory, at 300 eV and Γ. They were interpolated to 4×4×4 wavevectors, with the long-ranged forces of the Born charges. Those forces are left out in cells 1 and 6, where the filled and empty levels at that k-point, which may be a defect's, lie within 0.5 eV, and the levels there are smeared by 0.05 eV. A mode's diffusivity sums its couplings to the others by the heat flux, and we gave that sum's delta function a Gaussian's standard deviation of 0.49 to 0.53 meV, which is four spacings of the lower half of the modes. The modes have Bose–Einstein statistics, and the structure is frozen at every temperature. Anharmonicity, the long free paths of sound waves, any electrons' heat and a film's interfaces are left out.", "known_error": "It usually reads low, and it failed its check on changes. For about 35 chalcogenide glasses and films at room temperature, it gave a median of about 0.75 of the measured value, and 0.6 to 1.15 for eight in ten. Most bulk selenides read about 0.7, as did Ge₂Sb₂Te₅, the best-measured film, while one laboratory's films and two Te-rich glasses mostly read high. It followed the changes among bulk Ge–Ga–Se glasses, but among like tellurides it did worse than assuming none. Other temperatures are unchecked, and many such glasses soften or crystallise below 600 K.", "numerical_tests": "In tests on about ten chalcogenide cells, another k-point moved the value at 300 K by up to 4%, and the recommended 500 eV by about 1% at most. Leaving out the Born charges' forces lowered it by 2 to 6%. VASP's force constants, with our own sum, gave 7% more in one cell. Twice the atoms moved GeSe₂'s by −1 ± 3%.", "at_300_k_w_per_m_k": 0.168, "its_standard_error_over_the_cells": 0.004, "by_cell_at_300_k_w_per_m_k": {"1": 0.18, "2": 0.167, "3": 0.16, "4": 0.168, "5": 0.157, "6": 0.176}, "thermal_diffusivity_at_300_k_mm2_per_s": 0.119, "by_temperature_w_per_m_k": {"100 K": 0.147, "150 K": 0.158, "200 K": 0.164, "250 K": 0.166, "300 K": 0.168, "400 K": 0.17, "500 K": 0.17, "600 K": 0.171}}, "minimum_thermal_conductivity": {"method": "Cahill and Pohl's formula, for comparison, with the speeds of sound from Voigt's averages of VASP's r²SCAN+rVV10 elastic constants. For those a learned potential proposed how the ions follow a strain.", "known_error": "It reads high. For about 35 chalcogenides, the value at 300 K was a median 1.3 times the measured one, and 1.1 to 2.1 for eight in ten. Such cells' Young's moduli average about 14% under the measured ones, so the speeds are probably a little low.", "longitudinal_and_transverse_speeds_km_per_s": [2.65, 1.51], "at_300_k_w_per_m_k": 0.34, "at_high_temperature_w_per_m_k": 0.35}, "thermodynamics": {"method": "Our harmonic sums over the same r²SCAN+rVV10 modes of our DFT code, at constant volume.", "known_error": "They weren't checked against measurements. They leave out anharmonicity, expansion, the glass transition and the configurational entropy.", "heat_capacity_j_per_g_k": {"100 K": 0.234, "150 K": 0.293, "200 K": 0.325, "250 K": 0.343, "300 K": 0.354, "400 K": 0.366, "500 K": 0.372, "600 K": 0.375}, "vibrational_entropy_at_300_k_j_per_k_and_mole_of_atoms": 36.1, "zero_point_energy_mev_per_atom": 33.0}, "vibrations": {"method": "Our sums over the same harmonic r²SCAN+rVV10 modes and Allen–Feldman diffusivities of our DFT code, with the cells pooled. A participation ratio is 1 where all atoms share a mode's energy equally.", "known_error": "They weren't checked against measurements. In four cells of various glasses, VASP's wavenumbers agreed within about 5 cm⁻¹ (root mean square). So small a cell describes the lowest band poorly, and overstates a localised mode's participation ratio.", "columns": ["per cent of the modes", "their mean diffusivity in mm²/s", "per cent of the conductivity at 300 K", "their mean participation ratio at Γ", "per cent of the infrared intensity at Γ, by the Born charges of cells 2, 3, 4 and 5"], "by_wavenumber_per_cm": {"0 to 50": [10.9, 0.362, 36.1, 0.42, 1.1], "50 to 100": [20.8, 0.196, 36.7, 0.43, 3.1], "100 to 150": [17.6, 0.11, 17.2, 0.38, 5.5], "150 to 200": [9.2, 0.038, 3.1, 0.17, 7.0], "200 to 250": [14.4, 0.021, 2.5, 0.14, 14.8], "250 to 300": [10.8, 0.023, 2.0, 0.12, 14.3], "300 to 350": [6.3, 0.021, 1.0, 0.06, 22.3], "350 to 400": [8.2, 0.025, 1.5, 0.07, 26.2], "400 to 450": [1.8, 0.012, 0.1, 0.05, 5.7]}}, "dielectric_response": {"method": "Perturbation theory in r²SCAN+rVV10 by our DFT code, on one shifted k-point, with the ions' part from the harmonic modes at Γ. One soft mode can dominate that part in a cell, so these are medians over cells 2, 3, 4 and 5.", "known_error": "These weren't checked against measurements, and defect levels in a quenched cell's gap can inflate them. In 99 chalcogenide cells the electronic constant was a median 6% above that of a method in VASP, and the static one 9%. In cells 2 and 3, the program warned that the k-points may be too few for this response.", "electronic_dielectric_constant": 7.68, "static_dielectric_constant": 12.3, "mean_born_charges_e": {"As": 0.52, "Ge": 2.42, "S": -1.63, "Se": -1.28}}, "run_times": ["r²SCAN+rVV10 relaxation, perturbation theory and Allen–Feldman sums in our DFT code, 2 runs (96 to 104 atoms): 721 to 840 s each on 16 vCPUs (AMD EPYC).", "r²SCAN+rVV10 relaxation, perturbation theory with a field and Allen–Feldman sums in our DFT code, 4 runs (96 to 104 atoms): 718 to 984 s each on 16 vCPUs (AMD EPYC, Intel Xeon)."]}